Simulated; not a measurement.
{"formula": "Li2VO(SO4)2", "space_group": "I4cm", "property": "dielectric response", "method": {"name": "r²SCAN+U (U = 1 eV on V) finite displacements for the vibrations and the Born charges, by forces and Berry phases, and HSE06 perturbation theory for the electronic permittivity, at 0 K, in its magnetic order", "program": "dft", "known_error": "In our tests of this method on magnetic insulators in which HSE06 gave a value, most of them with a U, the electronic permittivity was typically 5% from the measured one (12 crystals, whose mean errors reached 10%), and the static one typically 7% (15, many measured at room temperature, whose mean errors reached 21%)."}, "notes": ["Perturbation theory here doesn't take r²SCAN with spin, so the electronic permittivity is HSE06's, on the same structure.", "The indices and the reflectance, at normal incidence, hold well below the gap and above the vibrations, and the polarisability is by Clausius and Mossotti's relation. A single permittivity is a mean over directions, and the single index and the reflectance follow from the mean electronic permittivity. The principal indices are listed lowest first, and the birefringence is their spread.", "Tensors have x along a and y in the plane of a and b, and a Born tensor is that of the atom at its site's listed position, with a row for each direction of the field. An element's sites are numbered in the structure's order.", "The listed frequencies are harmonic, at Γ and transverse, with each degenerate set given once. Stability away from Γ wasn't calculated.", "The static permittivity is for a cell that keeps its shape, so it leaves out any part from a piezoelectric strain.", "The remaining notes are on the crystal's structure and ground state.", "r²SCAN+U can choose the wrong magnetic order, or give one to a crystal that really has none.", "A U can give moments to a compound with one d electron that really has none, as it does the metal SrVO₃, and VO₂, whose ions really pair."], "values": {"static_permittivity": 5.25, "electronic_permittivity": 2.53, "ionic_permittivity": 2.72, "refractive_index": 1.59, "principal_refractive_indices": [1.566, 1.604, 1.604], "birefringence": 0.038, "reflectance_below_the_gap": 0.052, "electronic_polarisability_Å3_per_formula_unit": 13.7, "static_permittivity_tensor": [[5.94, 0, 0], [0, 5.94, 0], [0, 0, 3.87]], "electronic_permittivity_tensor": [[2.57, 0, 0], [0, 2.57, 0], [0, 0, 2.45]], "born_charges_e": [{"site": "Li", "mean": 1.16, "tensor": [[1.15, 0.01, 0], [0.01, 1.15, 0], [-0.08, -0.08, 1.17]]}, {"site": "V", "mean": 3.48, "tensor": [[3.66, -0.47, 0], [0.47, 3.66, 0], [0, 0, 3.11]]}, {"site": "S", "mean": 3.77, "tensor": [[4.06, -0.69, 0.07], [-0.69, 4.06, 0.07], [0.11, 0.11, 3.19]]}, {"site": "O1", "mean": -1.11, "tensor": [[-0.6, 0.01, 0], [-0.01, -0.6, 0], [0, 0, -2.11]]}, {"site": "O2", "mean": -1.41, "tensor": [[-1.46, -0.22, -0.43], [-0.22, -1.46, -0.43], [-0.42, -0.42, -1.3]]}, {"site": "O3", "mean": -1.29, "tensor": [[-0.98, 0.04, 0.26], [0.04, -0.98, 0.26], [0.25, 0.25, -1.91]]}, {"site": "O4", "mean": -1.71, "tensor": [[-2.78, -0.84, -0.04], [-1.01, -1.52, 0.11], [-0.02, 0.13, -0.83]]}], "infrared_active_frequencies_cm-1": [66, 101, 107, 142, 155, 158, 201, 225, 232, 270, 320, 343, 357, 401, 420, 424, 454, 456, 482, 490, 605, 610, 621, 684, 701, 961, 988, 996, 1017, 1152, 1184, 1279, 1303], "permittivity_that_each_adds": [0.1, 0.02, 0.03, 0.05, 0.0, 0.0, 0.02, 0.01, 0.0, 0.1, 0.09, 0.45, 0.1, 0.16, 0.76, 0.02, 0.15, 0.0, 0.01, 0.0, 0.0, 0.02, 0.03, 0.0, 0.01, 0.38, 0.02, 0.01, 0.03, 0.06, 0.0, 0.08, 0.0], "other_optical_frequencies_cm-1": [49, 96, 126, 131, 149, 185, 197, 219, 317, 319, 336, 383, 390, 448, 476, 477, 496, 593, 602, 610, 700, 954, 993, 1007, 1103, 1173, 1312], "highest_polar_longitudinal_frequency_cm-1": 1346}, "structure": {"cell": {"a": 8.809, "c": 8.732}, "sites": [["Li", "8c", 0.1116, 0.6116, 0], ["V", "4a", 0, 0, 0.1669], ["S", "8c", 0.1953, 0.6953, 0.6426], ["O", "4a", 0, 0, 0.3476], ["O", "8c", 0.1104, 0.6104, 0.5274], ["O", "8c", 0.1552, 0.6552, 0.7969], ["O", "16d", 0.1366, 0.1755, 0.6142]], "relaxed_in": "r²SCAN+U (U = 1 eV on V)", "starting_structure": "a calculated one from the Materials Cloud three-dimensional crystals database, as copied in the data set Massive Atomic Diversity"}, "ground_state": {"method": "r²SCAN+U", "program": "dft", "energy_above_hull_meV_per_atom": 1, "magnetic_order": "antiferromagnetic"}, "notes_on_the_results": {"notes": ["Of the 2.72 that the ions add to the mean permittivity, 0.76 comes from the vibration at 420 cm⁻¹ (kinetic energy 43% O, 30% V and 24% Li), 0.45 from that at 343 cm⁻¹ (66% Li, 22% O and 12% V) and 0.38 from that at 961 cm⁻¹ (63% O and 37% S). The lowest vibration that adds 0.1 or more is at 66 cm⁻¹ (91% O), and adds 0.10. The polar vibrations' mean frequency, weighted by what each adds and taken over inverse squares, is 247 cm⁻¹.", "The lowest optical vibration's kinetic energy is 53% V and 47% O, and the highest one's 59% O and 41% S.", "For comparison, the crystal was relaxed again and calculated wholly in PBEsol, with a U of 2.4 eV on V. Its volume there is 1.3% larger. Its gap on the k-mesh is then 3.00 eV. That gives a mean electronic permittivity of 2.74 and a static one of 5.55, with the lowest vibration at 35 cm⁻¹. That relaxation, and any run in PBEsol with phonons or Berry phases, count in this record's times, but not in its values."]}, "run_times": {"this_property": ["r²SCAN+U finite-difference Γ-point phonons with their ground state (28 atoms, 3×3×3 k-mesh, spin-polarised): 7.4 min on 16 vCPUs (AMD EPYC).", "r²SCAN+U single point with Berry-phase polarisation, 5 runs (28 atoms, 3×3×3 k-mesh, spin-polarised): 23 to 25 s each on 4 vCPUs (AMD EPYC), summing to 2.0 min.", "r²SCAN+U single point with Berry-phase polarisation, 24 runs (28 atoms, 3×3×3 k-mesh, spin-polarised): 10 to 17 s each on 16 vCPUs (AMD EPYC), summing to 5.9 min.", "HSE06 single point (28 atoms, 2×2×2 k-mesh, spin-polarised): 81 s on 16 vCPUs (AMD EPYC).", "HSE06 DFPT permittivity and Born charges with their ground state (28 atoms, 2×2×2 k-mesh, further k-points of its own for the field's response, spin-polarised): 4.2 min on 16 vCPUs (AMD EPYC).", "PBEsol+U single point, 2 runs (28 atoms, 3×3×3 k-mesh, spin-polarised): 16 to 19 s each on 4 vCPUs (AMD EPYC).", "PBEsol+U single point (28 atoms, 5×5×5 k-mesh, spin-polarised): 16 s on 16 vCPUs (Intel Xeon).", "PBEsol+U search for the lowest filling of the orbitals (28 atoms, 2×2×2 k-mesh, spin-polarised, light settings): 8 s on 4 vCPUs (AMD EPYC).", "PBEsol+U relaxation (28 atoms, 3×3×3 k-mesh, spin-polarised, 7 steps): 16 s on 16 vCPUs (AMD EPYC).", "PBEsol+U single point with band energies, 2 runs (28 atoms, 5×5×5 k-mesh, spin-polarised): 29 s (bands at 46 k-points) and 31 s (bands at 42 k-points) on 16 vCPUs (AMD EPYC).", "PBEsol+U DFPT Γ-point phonons, permittivity and Born charges with their ground state (28 atoms, 45 k-points, further k-points of its own for the field's response, spin-polarised): 2.3 min on 16 vCPUs (AMD EPYC).", "Together these used 6.2 vCPU-hours."]}}